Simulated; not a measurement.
{"formula": "KH3Cl4", "space_group": "R-3c", "property": "electric field gradients and quadrupole couplings", "method": {"name": "r²SCAN", "program": "dft", "known_error": "In our tests on 74 crystals, 83 quadrupole couplings of various elements lay typically 10% from the measured ones, and within 25% four times in five, though small ones can be far off."}, "notes": ["The gradients are for atoms at rest. Vzz is the tensor's principal value of largest size. A coupling is the size of eQVzz/h, for the isotope's tabulated quadrupole moment Q (Stone, IAEA, INDC(NDS)-0833, 2021). A site's number counts its element's sites in the structure's order.", "Our tests had no ²H.", "The remaining notes are on the crystal's structure and ground state.", "The gap of a halide in r²SCAN is typically 25 to 35% too narrow, by our tests."], "structure": {"cell": {"a": 9.597, "c": 12.838}, "sites": [["K", "6b", 0, 0, 0], ["H", "18e", 0.2056, 0, 0.25], ["Cl", "6a", 0, 0, 0.25], ["Cl", "18e", 0.3453, 0, 0.25]], "relaxed_in": "r²SCAN", "starting_structure": "a guess, made by putting other elements into another crystal's structure, and relaxing or resizing it with learned potentials"}, "values": {"sites": {"K": {"Vzz_1e21_V_per_m2": -0.89, "asymmetry": 0.0, "isotope": "39K", "quadrupole_coupling_size_MHz": 1.29, "highest_NQR_line_MHz": 0.646}, "H": {"Vzz_1e21_V_per_m2": 1.59, "asymmetry": 0.02, "isotope": "2H", "quadrupole_coupling_size_MHz": 0.11, "highest_NQR_line_MHz": 0.083}, "Cl1": {"Vzz_1e21_V_per_m2": -5.1, "asymmetry": 0.0, "Vzz_axis": "along c", "isotope": "35Cl", "quadrupole_coupling_size_MHz": 10.1, "highest_NQR_line_MHz": 5.03}, "Cl2": {"Vzz_1e21_V_per_m2": 24.8, "asymmetry": 0.13, "Vzz_axis": "at right angles to c (towards a neighbouring H)", "isotope": "35Cl", "quadrupole_coupling_size_MHz": 49.0, "highest_NQR_line_MHz": 24.6}}}, "ground_state": {"method": "r²SCAN", "program": "dft", "energy_above_hull_meV_per_atom": 0, "magnetic_order": "none"}, "notes_on_the_results": {"notes": ["By Löwdin's projections, Cl1's p orbital along the axis of Vzz holds 1.95 electrons, and the two across it 1.80 each on average; Cl2's p orbital along the axis of Vzz holds 1.47 electrons, and the two across it 1.98 each on average. These counts move charge from anions to cations, so they compare only between sites with like neighbours, and to about 0.03 electron. In our tests such counts followed large changes of a gradient, but not always those of about 10%.", "The remaining notes are on the crystal's structure and ground state.", "The crystal's relaxation began in space group R3c with 16 atoms in the primitive cell, and ended within 0.03 Å of the higher symmetry of space group R-3c."]}, "run_times": {"this_property": ["r²SCAN single point with electric field gradients (16 atoms, 112 k-points): 16 s on 4 vCPUs (Intel Xeon).", "r²SCAN single point (16 atoms, 112 k-points): 19 s on 4 vCPUs (Intel Xeon).", "Together these used 2.3 vCPU-minutes."]}}